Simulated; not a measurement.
{"formula": "CdZn2Te3", "space_group": "Cc", "property": "piezoelectric response", "method": {"name": "r²SCAN+rVV10, from the Berry phases and stresses of strained cells, the Born charges and the vibrations at Γ, at 0 K, with the response to a field in r²SCAN", "program": "dft", "known_error": "In our tests of r²SCAN on three crystals like wurtzite, d₃₃ was 2 to 20% from the measured one, and a soft crystal's coefficients, or those whose electrons' and atoms' parts largely cancel, can be much further off."}, "notes": ["The coefficients are the independent ones of one domain, in Voigt's notation, with x along a and y in the plane of a and b. e is for a held strain, and d for a free crystal.", "The values leave out spin–orbit coupling.", "The remaining notes are on the crystal's structure and ground state.", "The gap in r²SCAN+rVV10 is typically 20 to 30% too narrow, by our tests.", "With spin–orbit coupling a gap in r²SCAN+rVV10 is usually too narrow, so it needn't be nearer the real one than the gap without."], "caution": "Some of these results are doubtful; see the notes after them.", "values": {"largest_longitudinal_e_C_per_m2": 0.01, "largest_longitudinal_d_pC_per_N": 0.2, "largest_shear_d_pC_per_N": 0.5, "size_of_hydrostatic_d_pC_per_N": 0.1, "largest_longitudinal_g_mV_m_per_N": 2.6, "largest_thickness_coupling_k2_percent": 0.0, "largest_shear_thickness_coupling_k2_percent": 0.0, "largest_clamped_film_e31f_C_per_m2": 0.02, "largest_harvesting_figure_GPa": 0.0, "e_C_per_m2": {"e11": -0.01, "e12": 0.01, "e13": 0.01, "e15": 0.0, "e24": -0.01, "e26": 0.01, "e31": 0.0, "e32": 0.01, "e33": 0.01, "e35": 0.0}, "d_pC_per_N": {"d11": -0.2, "d12": 0.2, "d13": 0.1, "d15": 0.1, "d24": -0.3, "d26": 0.5, "d31": -0.2, "d32": 0.1, "d33": 0.2, "d35": 0.1}, "elastic_constants_GPa": {"C11": 81.1, "C12": 35.8, "C13": 29.8, "C22": 81.8, "C23": 30.2, "C33": 85.3, "C44": 18.0, "C55": 17.6, "C66": 22.9, "C15": 7.4, "C25": -7.0, "C35": 0.1, "C46": -7.1}}, "structure": {"cell": {"a": 7.614, "b": 13.23, "c": 7.596, "beta": 109.18}, "sites": [["Cd", "4a", 0, 0.086, 0], ["Zn", "4a", 0.0006, 0.4169, 0.0019], ["Zn", "4a", 0.0008, 0.2542, 0.5026], ["Te", "4a", 0.1092, 0.4183, 0.3699], ["Te", "4a", 0.133, 0.2598, 0.8716], ["Te", "4a", 0.1357, 0.0927, 0.3904]], "relaxed_in": "r²SCAN+rVV10", "starting_structure": "a calculated one from the Alexandria database"}, "ground_state": {"method": "r²SCAN+rVV10", "program": "dft", "energy_above_hull_meV_per_atom": 5, "magnetic_order": "none"}, "notes_on_the_results": {"notes": ["The longitudinal e is largest in size along (x, y, z) = (0.09, 0.00, 1.00), at +0.01 C/m². Of that, −0.72 comes from the electrons with the atoms held, and +0.73 from the atoms' shifts.", "A plate's most nearly longitudinal thickness vibration has a coupling k² of under 0.1%, however the plate is cut. A shear thickness vibration's k² is under 0.1% in any cut.", "In a film that its substrate holds in the plane, the transverse coefficient e₃₁,f, which is the charge on its faces for a stretch in the plane, is up to 0.02 C/m² in size, with the film's normal along (x, y, z) = (0.94, 0.00, 0.33). The harvesting figure e₃₁,f²/ε is under 0.1 GPa.", "In size, the largest longitudinal d is 0.2 pC/N, along (x, y, z) = (−0.47, 0.85, 0.24). The largest voltage coefficient g of a plate with electrodes on its faces, which is d over the free crystal's permittivity, both along its normal, is 2.6 mV m/N, along (x, y, z) = (−0.47, 0.85, 0.24). The largest shear coefficient of any cut is 0.5 pC/N in size, with the field along b, and the shear in a plane that contains the field. The hydrostatic coefficient, which is the polarisation that an equal pressure on all sides gives, is 0.1 pC/N in size.", "No total e here reaches 0.1 C/m², and two programs' values can differ by 0.02 C/m², so e and the figures that follow from it are rough."]}, "run_times": {"this_property": ["r²SCAN+rVV10 finite-difference Γ-point phonons with their ground state (12 atoms, 36 k-points): 2.6 min on 16 vCPUs (AMD EPYC).", "r²SCAN DFPT permittivity and Born charges with their ground state (12 atoms, 36 k-points, 135-point k-mesh for the density and further k-points of its own for the field's response): 4.3 min on 16 vCPUs (AMD EPYC).", "r²SCAN+rVV10 single point with Berry-phase polarisation, 9 runs (12 atoms, 5×5×5 k-mesh): 74 s to 1.9 min each on 16 vCPUs (AMD EPYC), summing to 14 min.", "Together these used 5.6 vCPU-hours."]}}